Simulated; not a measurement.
{"material": "amorphous Ge₂₄Ga₁₂Se₆₄", "nominal_atomic_percent": {"Ga": 12.0, "Ge": 24.0, "Se": 64.0}, "how_its_cells_were_made": "A learned potential (a NEP) cooled 6 melts of about 100 atoms (starting temperature 1200 K) at 0.7 K/ps, under 0.3 GPa, and another, PET-MAD, annealed them. VASP, in r²SCAN+rVV10 without spin, then relaxed each glass's atoms and volume at 0 K. The melts were cooled under a load, which was chosen to bring six trial glasses near their measured densities. So fast a quench leaves more disorder than a real glass has, and the composition may really crystallise or unmix.", "cell": "Number 1 of 6. One cell's values scatter about the glass's.", "atoms_in_the_cell": {"Ga": 12, "Ge": 24, "Se": 64}, "structure": {"method": "A learned potential's quench, last relaxed in r²SCAN+rVV10 by our DFT code.", "cubic_cell_side_angstrom": 14.262, "positions_angstrom": {"Ga": [[5.2, 4.37, 1.31], [4.87, 9.84, 8.58], [4.97, 7.56, 6.59], [13.97, 13.03, 1.05], [8.14, 1.89, 2.2], [5.65, 0.06, 5.9], [4.59, 3.79, 6.49], [10.61, 8.6, 3.15], [7.86, 9.79, 11.94], [13.22, 12.33, 8.35], [6.9, 1.15, 13.66], [0.48, 12.41, 4.79]], "Ge": [[2.71, 12.06, 13.63], [12.79, 7.2, 8.62], [2.29, 4.44, 8.34], [1.63, 3.99, 1.55], [10.8, 3.3, 4.26], [1.69, 9.96, 6.14], [12.23, 9.49, 13.72], [13.73, 1.77, 13.53], [2.06, 6.92, 8.24], [11.55, 11.8, 2.91], [4.85, 9.31, 12.54], [6.53, 12.45, 3.63], [14.01, 7.24, 1.93], [8.26, 3.92, 13.14], [10.58, 10.07, 9.38], [9.97, 13.6, 8.71], [13.07, 4.07, 10.42], [8.73, 11.08, 0.93], [1.42, 13.54, 11.43], [2.83, 7.02, 0.1], [8.58, 1.38, 10.53], [12.16, 3.91, 6.93], [9.04, 5.52, 2.04], [2.69, 13.26, 7.66]], "Se": [[8.85, 11.49, 8.59], [4.36, 10.65, 0.18], [0.5, 8.32, 9.38], [6.62, 0.44, 11.43], [13.61, 5.81, 6.9], [4.4, 13.12, 4.17], [1.52, 1.39, 12.45], [12.47, 14.09, 13.79], [1.58, 8.66, 1.29], [11.19, 8.62, 7.59], [13.71, 10.85, 6.42], [2.12, 3.62, 6.18], [12.25, 2.53, 8.84], [6.73, 8.11, 13.19], [12.85, 8.08, 3.79], [0.75, 5.46, 3.16], [8.81, 3.75, 10.85], [1.77, 5.02, 13.69], [12.92, 2.65, 5.09], [2.59, 10.88, 8.26], [4.73, 6.7, 1.46], [12.69, 7.07, 14.25], [6.13, 2.3, 5.49], [12.39, 3.51, 12.63], [5.54, 5.73, 5.36], [2.0, 10.74, 3.99], [5.99, 9.68, 6.52], [3.59, 2.85, 2.19], [9.22, 1.98, 14.17], [3.71, 13.16, 11.74], [13.24, 10.72, 1.54], [9.72, 8.66, 11.05], [10.06, 9.08, 0.76], [9.09, 5.96, 13.93], [9.93, 12.98, 1.66], [2.05, 13.34, 1.24], [3.02, 7.89, 12.12], [10.5, 0.01, 10.93], [0.7, 11.49, 12.44], [10.01, 4.52, 6.16], [6.35, 0.38, 1.6], [11.15, 4.5, 2.25], [10.42, 10.6, 4.52], [5.88, 3.51, 13.35], [11.74, 6.05, 10.38], [4.33, 7.49, 9.0], [7.76, 13.08, 5.45], [7.23, 4.09, 2.77], [14.14, 2.36, 1.52], [13.09, 13.6, 3.46], [11.71, 13.69, 7.13], [2.26, 7.69, 5.92], [4.8, 13.98, 8.19], [8.68, 7.24, 3.56], [5.77, 10.68, 10.69], [9.68, 1.28, 3.88], [8.39, 1.02, 8.18], [6.99, 10.46, 2.48], [0.78, 13.96, 9.12], [4.49, 3.94, 8.92], [12.45, 11.22, 10.29], [1.16, 4.18, 10.42], [8.15, 11.88, 13.08], [1.66, 14.24, 5.8]]}}, "density": {"method": "The volume that VASP's r²SCAN+rVV10 gave after the learned potential's quench.", "known_error": "It was about 4% under the measured density in 32 chalcogenide glasses and films.", "g_per_cm3": 4.37}, "thermal_conductivity": {"method": "Calculated by the harmonic theory of Allen and Feldman, in r²SCAN+rVV10 without spin, by our plane-wave PAW DFT code. That relaxed the cell's atoms again at its volume, to 0.003 eV/Å, and found its force constants by perturbation theory, at 420 eV and Γ. They were interpolated to 4×4×4 wavevectors, with the long-ranged forces of the Born charges. A mode's diffusivity sums its couplings to the others by the heat flux, and we gave that sum's delta function a Gaussian's standard deviation of 0.43 meV, which is four spacings of the lower half of the modes. The modes have Bose–Einstein statistics, and the structure is frozen at every temperature. Anharmonicity, the long free paths of sound waves, any electrons' heat and a film's interfaces are left out.", "known_error": "It usually reads low, and it failed its check on changes. For about 35 chalcogenide glasses and films at room temperature, it gave a median of about 0.75 of the measured value, and 0.6 to 1.15 for eight in ten. Most bulk selenides read about 0.7, as did Ge₂Sb₂Te₅, the best-measured film, while one laboratory's films and two Te-rich glasses mostly read high. It followed the changes among bulk Ge–Ga–Se glasses, but among like tellurides it did worse than assuming none. Other temperatures are unchecked, and many such glasses soften or crystallise below 600 K.", "at_300_k_w_per_m_k": 0.172, "along_x_y_and_z_at_300_k_w_per_m_k": [0.18, 0.187, 0.15], "by_temperature_w_per_m_k": {"100 K": 0.148, "150 K": 0.161, "200 K": 0.167, "250 K": 0.17, "300 K": 0.172, "400 K": 0.174, "500 K": 0.175, "600 K": 0.176}}, "dielectric_response": {"method": "Perturbation theory in r²SCAN+rVV10 by our DFT code, on one shifted k-point, with the ions' part from the harmonic modes at Γ. One soft mode can dominate that part in a cell.", "known_error": "These weren't checked against measurements, and defect levels in a quenched cell's gap can inflate them. In 99 chalcogenide cells the electronic constant was a median 6% above that of a method in VASP, and the static one 9%.", "electronic_dielectric_constant": 6.35, "static_dielectric_constant": 11.0, "mean_born_charges_e": {"Ga": 2.38, "Ge": 2.4, "Se": -1.35}}, "run_times": ["r²SCAN+rVV10 relaxation, perturbation theory with a field and Allen–Feldman sums in our DFT code (100 atoms): 3,580 s on 16 vCPUs (AMD EPYC)."]}